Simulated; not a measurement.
{"material": "amorphous Si₇₁Ca₂₉ oxynitride with 66% N", "nominal_atomic_percent": {"Ca": 12.69, "N": 37.12, "O": 19.13, "Si": 31.06}, "how_its_cells_were_made": "The learned potential PET-MAD-S 1.6 cooled 6 melts of about 100 atoms (starting temperature 3400 to 4100 K) at 74 to 91 K/ps, with its pressure corrected to DFT's, to 45% of their starting temperature, and then to 300 K in a few ps. VASP, in r²SCAN+rVV10 without spin, then relaxed each glass's atoms and volume at 0 K. Springs kept the hot anions from pairing. So fast a quench leaves more disorder than a real glass has, and the composition may really crystallise or unmix.", "cell": "Number 3 of 6. One cell's values scatter about the glass's.", "atoms_in_the_cell": {"Ca": 13, "N": 38, "O": 20, "Si": 32}, "structure": {"method": "A learned potential's quench, last relaxed in r²SCAN+rVV10 by our DFT code.", "cubic_cell_side_angstrom": 10.79, "positions_angstrom": {"Ca": [[4.13, 2.09, 4.98], [4.11, 4.96, 3.92], [6.74, 5.13, 2.43], [4.21, 7.88, 2.84], [9.15, 9.22, 6.15], [0.99, 4.06, 9.81], [3.3, 7.11, 9.47], [7.44, 3.57, 5.89], [0.87, 9.6, 2.74], [4.94, 3.96, 9.47], [6.05, 10.52, 8.47], [8.33, 9.21, 0.66], [0.93, 0.84, 5.2]], "N": [[4.87, 10.22, 2.13], [2.59, 1.65, 3.13], [4.45, 2.12, 0.27], [6.76, 2.02, 9.31], [7.92, 10.25, 2.56], [6.0, 3.48, 4.01], [6.19, 9.08, 4.41], [8.92, 4.65, 4.39], [6.51, 10.67, 10.78], [9.38, 2.26, 10.61], [10.34, 2.56, 5.62], [0.34, 9.95, 7.3], [9.04, 3.23, 8.01], [1.38, 2.29, 0.65], [0.8, 4.53, 7.29], [5.55, 7.25, 6.42], [6.1, 0.8, 4.06], [2.57, 10.66, 1.04], [0.17, 3.44, 2.95], [0.65, 1.87, 8.11], [2.74, 0.73, 9.41], [10.34, 6.41, 3.01], [10.76, 8.38, 1.01], [3.09, 3.22, 8.11], [10.77, 10.77, 10.17], [6.94, 2.46, 1.4], [9.57, 5.88, 8.52], [7.01, 5.07, 7.6], [2.94, 8.67, 6.81], [6.0, 8.1, 1.1], [8.03, 7.01, 10.58], [8.56, 1.99, 3.64], [2.28, 6.94, 1.65], [2.97, 10.01, 4.16], [4.33, 9.24, 10.03], [1.72, 8.87, 9.5], [2.74, 0.82, 6.53], [5.52, 6.6, 9.29]], "O": [[8.78, 4.36, 1.67], [7.8, 4.32, 10.16], [2.9, 5.1, 10.44], [9.03, 0.6, 8.36], [9.79, 8.54, 9.31], [3.36, 6.91, 4.76], [10.07, 10.39, 4.23], [7.42, 10.6, 6.45], [2.58, 4.22, 2.2], [1.0, 7.19, 7.81], [7.7, 7.76, 7.96], [10.32, 6.65, 5.85], [10.31, 0.64, 1.94], [8.15, 7.28, 4.9], [0.21, 5.4, 0.87], [4.65, 5.59, 1.61], [5.87, 6.5, 3.82], [3.28, 5.9, 7.26], [2.93, 3.93, 5.47], [4.91, 10.47, 6.3]], "Si": [[6.38, 6.63, 7.81], [6.26, 10.49, 5.39], [8.3, 4.66, 8.6], [6.35, 10.17, 3.05], [10.58, 3.05, 7.16], [8.23, 3.26, 0.59], [10.66, 0.35, 8.44], [10.68, 1.29, 0.46], [3.34, 0.14, 2.67], [1.47, 8.78, 7.74], [2.92, 1.46, 0.18], [3.08, 5.48, 1.23], [8.43, 1.96, 9.06], [3.31, 10.14, 5.87], [0.59, 6.91, 1.59], [6.47, 7.48, 4.91], [9.74, 3.16, 4.2], [6.39, 7.14, 10.61], [9.12, 0.42, 3.15], [10.79, 6.04, 7.3], [5.35, 9.58, 0.54], [3.76, 7.18, 6.26], [9.43, 6.23, 4.51], [2.58, 4.36, 6.97], [2.87, 9.99, 10.17], [2.44, 1.64, 7.98], [6.84, 2.24, 3.25], [0.23, 9.07, 10.31], [8.79, 7.28, 9.14], [1.69, 2.85, 2.32], [6.07, 1.54, 0.1], [10.23, 4.84, 2.26]]}}, "density": {"method": "The volume that VASP's r²SCAN+rVV10 gave after the learned potential's quench.", "known_error": "It was 4% from the measured density (root mean square) in 45 oxide glasses and dense films.", "g_per_cm3": 3.0}, "thermal_conductivity": {"method": "Calculated by the harmonic theory of Allen and Feldman, in r²SCAN+rVV10 without spin, by our plane-wave PAW DFT code. That relaxed the cell's atoms again at its volume, to 0.003 eV/Å, and found its force constants by perturbation theory, at 500 eV and Γ. They were interpolated to 4×4×4 wavevectors, with the long-ranged forces of the Born charges. A mode's diffusivity sums its couplings to the others by the heat flux, and we gave that sum's delta function a Gaussian's standard deviation of 1.5 meV, which is four spacings of the lower half of the modes. The modes have Bose–Einstein statistics, and the structure is frozen at every temperature. Anharmonicity, the long free paths of sound waves, any electrons' heat and a film's interfaces are left out.", "known_error": "It usually reads low, and it failed its check on films. For about 55 bulk oxide glasses at room temperature, it gave a median 0.8 of the measured value, and 0.65 to 1.1 for eight in ten. About a quarter of those were measured as diffusivities, which we multiplied by our own heat capacities. For 19 oxide and nitride films the median was 0.8 too, but that range was 0.5 to 1.6, and it predicted the changes between one laboratory's films no better than assuming none. In–Zn and In–Ga–Zn oxides read 0.45 to 0.75, and no oxide of Hf or Zr could be checked. Other temperatures are nearly unchecked, and the cold values can be much lower still, as Si₃N₄'s was at 100 K.", "at_300_k_w_per_m_k": 1.08, "along_x_y_and_z_at_300_k_w_per_m_k": [1.1, 1.11, 1.01], "by_temperature_w_per_m_k": {"100 K": 0.451, "150 K": 0.686, "200 K": 0.858, "250 K": 0.984, "300 K": 1.08, "400 K": 1.2, "500 K": 1.28, "600 K": 1.32}}, "dielectric_response": {"method": "Perturbation theory in r²SCAN+rVV10 by our DFT code, on a shifted 2×2×2 mesh, with the ions' part from the harmonic modes at Γ. One soft mode can dominate that part in a cell.", "known_error": "These weren't themselves checked against measurements. In 356 oxide cells both constants were a median 2% above those of a method in VASP, whose static constant erred by about 25% against measured oxides. That one was 1.6 to 1.8 times too high for five of nine films with much La or Zr, and only 0.4 to 0.6 of the four highest measured constants, those of Nb₂O₅, SrTa₂O₆, LaLuO₃ and a bismuth borate.", "electronic_dielectric_constant": 3.67, "static_dielectric_constant": 10.7, "mean_born_charges_e": {"Ca": 2.41, "N": -2.41, "O": -2.05, "Si": 3.17}}, "run_times": ["r²SCAN+rVV10 relaxation, perturbation theory with a field and Allen–Feldman sums in our DFT code (103 atoms): 430 s on 16 vCPUs (AMD EPYC)."]}